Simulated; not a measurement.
{"material": "amorphous Sr₀.₉Ta₀.₁O₁.₁₅ on 4H-SiC", "family": "amorphous insulators on GaN and silicon carbide", "design": {"channel": "4H-SiC", "host": "Sr", "guest": "Ta", "share": 0.1, "nitrogen": 0}, "what": "one periodic stack of amorphous Sr₀.₉Ta₀.₁O₁.₁₅ and 4H-SiC(0001), with two interfaces", "formula": "Sr39Ta4C120H24O61Si120", "method": "Quenched from the melt with the learned potential PET-MAD, and partly relaxed in r²SCAN with the channel's inner planes held. The barriers use this stack's line-up, HSE06 edges for the channel, and dielectric-dependent PBE0 edges for the vibrating glass. The channel is two mirrored halves, whose backs are capped with hydrogen and face each other across a gap.", "check_against_measurements": {"summary": "Barriers for holes were compared with 18 photoemission values from three groups, mostly of simple oxides on GaN. A change of insulator within one group's values was 0.63 eV off, against 1.03 eV for predicting no change, but among the metal oxides alone it was hardly better than predicting no change. Barriers for electrons failed the same check (1.6 eV off, no better than no change), and oxynitrides, the interface's own dipole and the other properties are unchecked.", "properties": {"barrier for holes": {"bar": "missed, with an error in a change of 0.63 eV, where 0.5 was allowed and predicting no change gives 1.03", "least_change_taken_as_resolved": "0.65 eV"}}, "failed": {"barrier for electrons": "an error in a change of 1.63 eV, against a bar of 0.50 and 1.60 for predicting no change"}}, "known_limit": "Against 12 measured cases on GaN and SiC, ten of this method's conduction edges were within about 0.8 eV, as often high as low. MgO's was about 3 eV too low, and that of an oxide of Al and Ti 1.5 eV too high. So a change in the barrier for electrons between insulators was no better than predicting none.", "caveats": ["By our own rule, a cell is partly crystallised if its cations' strongest Bragg peak is over half a perfect crystal's. Glassy ones have 0.15 to 0.4 of it, and some lie between.", "The hybrid's gaps of these glasses can miss those of real films by about 2 eV either way. Silica's is 9.9 eV against a measured 8.9 (Afanas'ev and Stesmans, 2000), and MgO's barriers on GaN are 2.3 eV for holes and 0.1 for electrons, against a measured 1.2 and 2.8 (Supardan and colleagues, 2019)."], "quench_ps": 13.8, "partly_crystallised": false, "strongest_bragg_peak_of_the_cations": 0.224, "barriers_ev": {"electrons": -1.581, "holes": 2.835}, "r2scan_gap_at_one_k_point_ev": 0.01, "largest_force_left_ev_angstrom": 0.072, "structure_from_learned_potential": {"lattice_angstrom": [[9.228, 5.328, 0.0], [-9.228, 5.328, 0.0], [0.0, 0.0, 51.144]], "sites_fractional": [["Si", 0.9926, 0.4975, 0.537], ["Si", 0.1662, 0.8375, 0.5387], ["Si", 0.0042, 0.0147, 0.5361], ["Si", 0.1648, 0.3378, 0.5367], ["Si", 0.3357, 0.6679, 0.5362], ["Si", 0.3336, 0.1689, 0.5369], ["Si", 0.4984, 0.5017, 0.5377], ["Si", 0.6727, 0.835, 0.5358], ["Si", 0.5045, 0.995, 0.5374], ["Si", 0.6649, 0.3331, 0.5377], ["Si", 0.8334, 0.6667, 0.5359], ["Si", 0.8326, 0.1667, 0.5229], ["C", 0.1638, 0.6668, 0.5251], ["C", 0.3368, 0.0003, 0.5251], ["C", 0.1705, 0.1737, 0.5232], ["C", 0.3325, 0.5007, 0.5236], ["C", 0.5035, 0.8329, 0.5232], ["C", 0.5008, 0.3349, 0.5243], ["C", 0.6664, 0.6662, 0.5235], ["C", 0.8347, 0.0008, 0.5213], ["C", 0.6647, 0.1666, 0.5232], ["C", 0.8302, 0.4981, 0.5235], ["C", 0.0013, 0.8403, 0.5247], ["C", 0.999, 0.3355, 0.5223], ["Si", 0.1658, 0.6673, 0.4877], ["Si", 0.3333, 0.9992, 0.4877], ["Si", 0.1683, 0.1681, 0.4869], ["Si", 0.3338, 0.4999, 0.4871], ["Si", 0.4998, 0.8326, 0.4869], ["Si", 0.5003, 0.3344, 0.4875], ["Si", 0.6657, 0.6657, 0.487], ["Si", 0.8336, 0.998, 0.485], ["Si", 0.6639, 0.1667, 0.4857], ["Si", 0.8324, 0.5, 0.487], ["Si", 0.001, 0.8349, 0.4875], ["Si", 0.0021, 0.3359, 0.4854], ["C", 0.1667, 0.5, 0.4744], ["C", 0.3333, 0.8333, 0.4744], ["C", 0.1667, 1.0, 0.4744], ["C", 0.3333, 0.3333, 0.4744], ["C", 0.5, 0.6667, 0.4744], ["C", 0.5, 0.1667, 0.4744], ["C", 0.6667, 0.5, 0.4744], ["C", 0.8333, 0.8333, 0.4744], ["C", 0.6667, 1.0, 0.4744], ["C", 0.8333, 0.3333, 0.4744], ["C", 0.0, 0.6667, 0.4744], ["C", 0.0, 0.1667, 0.4744], ["Si", 0.1667, 0.5, 0.4374], ["Si", 0.3333, 0.8333, 0.4374], ["Si", 0.1667, 1.0, 0.4374], ["Si", 0.3333, 0.3333, 0.4374], ["Si", 0.5, 0.6667, 0.4374], ["Si", 0.5, 0.1667, 0.4374], ["Si", 0.6667, 0.5, 0.4374], ["Si", 0.8333, 0.8333, 0.4374], ["Si", 0.6667, 1.0, 0.4374], ["Si", 0.8333, 0.3333, 0.4374], ["Si", 0.0, 0.6667, 0.4374], ["Si", 0.0, 0.1667, 0.4374], ["C", 0.1667, 0.6667, 0.425], ["C", 0.3333, 0.0, 0.425], ["C", 0.1667, 0.1667, 0.425], ["C", 0.3333, 0.5, 0.425], ["C", 0.5, 0.8333, 0.425], ["C", 0.5, 0.3333, 0.425], ["C", 0.6667, 0.6667, 0.425], ["C", 0.8333, 0.0, 0.425], ["C", 0.6667, 0.1667, 0.425], ["C", 0.8333, 0.5, 0.425], ["C", 0.0, 0.8333, 0.425], ["C", 0.0, 0.3333, 0.425], ["Si", 0.1667, 0.6667, 0.3881], ["Si", 0.3333, 0.0, 0.3881], ["Si", 0.1667, 0.1667, 0.3881], ["Si", 0.3333, 0.5, 0.3881], ["Si", 0.5, 0.8333, 0.3881], ["Si", 0.5, 0.3333, 0.3881], ["Si", 0.6667, 0.6667, 0.3881], ["Si", 0.8333, 0.0, 0.3881], ["Si", 0.6667, 0.1667, 0.3881], ["Si", 0.8333, 0.5, 0.3881], ["Si", 0.0, 0.8333, 0.3881], ["Si", 0.0, 0.3333, 0.3881], ["C", 1.0, 0.5, 0.3759], ["C", 0.1667, 0.8333, 0.3759], ["C", 0.0, 0.0, 0.3759], ["C", 0.1667, 0.3333, 0.3759], ["C", 0.3333, 0.6667, 0.3759], ["C", 0.3333, 0.1667, 0.3759], ["C", 0.5, 0.5, 0.3759], ["C", 0.6667, 0.8333, 0.3759], ["C", 0.5, 1.0, 0.3759], ["C", 0.6667, 0.3333, 0.3759], ["C", 0.8333, 0.6667, 0.3759], ["C", 0.8333, 0.1667, 0.3759], ["Si", 1.0, 0.5, 0.3389], ["Si", 0.1667, 0.8333, 0.3389], ["Si", 0.0, 0.0, 0.3389], ["Si", 0.1667, 0.3333, 0.3389], ["Si", 0.3333, 0.6667, 0.3389], ["Si", 0.3333, 0.1667, 0.3389], ["Si", 0.5, 0.5, 0.3389], ["Si", 0.6667, 0.8333, 0.3389], ["Si", 0.5, 1.0, 0.3389], ["Si", 0.6667, 0.3333, 0.3389], ["Si", 0.8333, 0.6667, 0.3389], ["Si", 0.8333, 0.1667, 0.3389], ["C", 0.1667, 0.6667, 0.3266], ["C", 0.3333, 0.0, 0.3266], ["C", 0.1667, 0.1667, 0.3266], ["C", 0.3333, 0.5, 0.3266], ["C", 0.5, 0.8333, 0.3266], ["C", 0.5, 0.3333, 0.3266], ["C", 0.6667, 0.6667, 0.3266], ["C", 0.8333, 0.0, 0.3266], ["C", 0.6667, 0.1667, 0.3266], ["C", 0.8333, 0.5, 0.3266], ["C", 0.0, 0.8333, 0.3266], ["C", 0.0, 0.3333, 0.3266], ["H", 0.1667, 0.6667, 0.3056], ["H", 0.3333, 0.0, 0.3056], ["H", 0.1667, 0.1667, 0.3056], ["H", 0.3333, 0.5, 0.3056], ["H", 0.5, 0.8333, 0.3056], ["H", 0.5, 0.3333, 0.3056], ["H", 0.6667, 0.6667, 0.3056], ["H", 0.8333, 0.0, 0.3056], ["H", 0.6667, 0.1667, 0.3056], ["H", 0.8333, 0.5, 0.3056], ["H", 0.0, 0.8333, 0.3056], ["H", 0.0, 0.3333, 0.3056], ["Si", 0.0051, 0.5064, 0.9987], ["Si", 0.165, 0.8393, 0.9991], ["Si", 0.9976, 0.9992, 0.9999], ["Si", 0.1727, 0.3425, 0.9999], ["Si", 0.3381, 0.6689, 0.9998], ["Si", 0.3283, 0.17, 0.9987], ["Si", 0.5008, 0.5029, 0.0], ["Si", 0.6673, 0.8296, 0.0004], ["Si", 0.5003, 0.9991, 0.9972], ["Si", 0.668, 0.3368, 0.9972], ["Si", 0.836, 0.6707, 0.0004], ["Si", 0.8366, 0.1675, 0.9974], ["C", 0.1709, 0.673, 0.0116], ["C", 0.3347, 0.0034, 0.011], ["C", 0.1635, 0.1694, 0.0122], ["C", 0.3369, 0.5043, 0.0133], ["C", 0.5014, 0.8359, 0.0121], ["C", 0.5006, 0.3347, 0.0113], ["C", 0.6677, 0.6648, 0.0133], ["C", 0.8331, 0.0015, 0.0121], ["C", 0.668, 0.1684, 0.0101], ["C", 0.8346, 0.5014, 0.0115], ["C", 0.0008, 0.8362, 0.0131], ["C", 0.0014, 0.3364, 0.0113], ["Si", 0.1675, 0.668, 0.0486], ["Si", 0.3339, 0.0006, 0.0482], ["Si", 0.1659, 0.1671, 0.0489], ["Si", 0.334, 0.5008, 0.0495], ["Si", 0.5, 0.8342, 0.0488], ["Si", 0.5005, 0.3334, 0.0484], ["Si", 0.6667, 0.6659, 0.0494], ["Si", 0.8334, 0.0008, 0.0488], ["Si", 0.6669, 0.1669, 0.0478], ["Si", 0.8331, 0.4996, 0.0485], ["Si", 0.0003, 0.8339, 0.0494], ["Si", 0.9997, 0.3334, 0.0484], ["C", 0.1667, 0.5, 0.0614], ["C", 0.3333, 0.8333, 0.0614], ["C", 0.1667, 1.0, 0.0614], ["C", 0.3333, 0.3333, 0.0614], ["C", 0.5, 0.6667, 0.0614], ["C", 0.5, 0.1667, 0.0614], ["C", 0.6667, 0.5, 0.0614], ["C", 0.8333, 0.8333, 0.0614], ["C", 0.6667, 1.0, 0.0614], ["C", 0.8333, 0.3333, 0.0614], ["C", 0.0, 0.6667, 0.0614], ["C", 0.0, 0.1667, 0.0614], ["Si", 0.1667, 0.5, 0.0985], ["Si", 0.3333, 0.8333, 0.0985], ["Si", 0.1667, 1.0, 0.0985], ["Si", 0.3333, 0.3333, 0.0985], ["Si", 0.5, 0.6667, 0.0985], ["Si", 0.5, 0.1667, 0.0985], ["Si", 0.6667, 0.5, 0.0985], ["Si", 0.8333, 0.8333, 0.0985], ["Si", 0.6667, 1.0, 0.0985], ["Si", 0.8333, 0.3333, 0.0985], ["Si", 0.0, 0.6667, 0.0985], ["Si", 0.0, 0.1667, 0.0985], ["C", 0.1667, 0.6667, 0.1108], ["C", 0.3333, 0.0, 0.1108], ["C", 0.1667, 0.1667, 0.1108], ["C", 0.3333, 0.5, 0.1108], ["C", 0.5, 0.8333, 0.1108], ["C", 0.5, 0.3333, 0.1108], ["C", 0.6667, 0.6667, 0.1108], ["C", 0.8333, 0.0, 0.1108], ["C", 0.6667, 0.1667, 0.1108], ["C", 0.8333, 0.5, 0.1108], ["C", 0.0, 0.8333, 0.1108], ["C", 0.0, 0.3333, 0.1108], ["Si", 0.1667, 0.6667, 0.1477], ["Si", 0.3333, 0.0, 0.1477], ["Si", 0.1667, 0.1667, 0.1477], ["Si", 0.3333, 0.5, 0.1477], ["Si", 0.5, 0.8333, 0.1477], ["Si", 0.5, 0.3333, 0.1477], ["Si", 0.6667, 0.6667, 0.1477], ["Si", 0.8333, 0.0, 0.1477], ["Si", 0.6667, 0.1667, 0.1477], ["Si", 0.8333, 0.5, 0.1477], ["Si", 0.0, 0.8333, 0.1477], ["Si", 0.0, 0.3333, 0.1477], ["C", 1.0, 0.5, 0.1599], ["C", 0.1667, 0.8333, 0.1599], ["C", 0.0, 0.0, 0.1599], ["C", 0.1667, 0.3333, 0.1599], ["C", 0.3333, 0.6667, 0.1599], ["C", 0.3333, 0.1667, 0.1599], ["C", 0.5, 0.5, 0.1599], ["C", 0.6667, 0.8333, 0.1599], ["C", 0.5, 1.0, 0.1599], ["C", 0.6667, 0.3333, 0.1599], ["C", 0.8333, 0.6667, 0.1599], ["C", 0.8333, 0.1667, 0.1599], ["Si", 1.0, 0.5, 0.1969], ["Si", 0.1667, 0.8333, 0.1969], ["Si", 0.0, 0.0, 0.1969], ["Si", 0.1667, 0.3333, 0.1969], ["Si", 0.3333, 0.6667, 0.1969], ["Si", 0.3333, 0.1667, 0.1969], ["Si", 0.5, 0.5, 0.1969], ["Si", 0.6667, 0.8333, 0.1969], ["Si", 0.5, 1.0, 0.1969], ["Si", 0.6667, 0.3333, 0.1969], ["Si", 0.8333, 0.6667, 0.1969], ["Si", 0.8333, 0.1667, 0.1969], ["C", 0.1667, 0.6667, 0.2093], ["C", 0.3333, 0.0, 0.2093], ["C", 0.1667, 0.1667, 0.2093], ["C", 0.3333, 0.5, 0.2093], ["C", 0.5, 0.8333, 0.2093], ["C", 0.5, 0.3333, 0.2093], ["C", 0.6667, 0.6667, 0.2093], ["C", 0.8333, 0.0, 0.2093], ["C", 0.6667, 0.1667, 0.2093], ["C", 0.8333, 0.5, 0.2093], ["C", 0.0, 0.8333, 0.2093], ["C", 0.0, 0.3333, 0.2093], ["H", 0.1667, 0.6667, 0.2302], ["H", 0.3333, 0.0, 0.2302], ["H", 0.1667, 0.1667, 0.2302], ["H", 0.3333, 0.5, 0.2302], ["H", 0.5, 0.8333, 0.2302], ["H", 0.5, 0.3333, 0.2302], ["H", 0.6667, 0.6667, 0.2302], ["H", 0.8333, 0.0, 0.2302], ["H", 0.6667, 0.1667, 0.2302], ["H", 0.8333, 0.5, 0.2302], ["H", 0.0, 0.8333, 0.2302], ["H", 0.0, 0.3333, 0.2302], ["Sr", 0.5208, 0.1707, 0.7903], ["O", 0.0019, 0.8542, 0.7393], ["O", 0.3806, 0.3767, 0.9211], ["Sr", 0.1911, 0.0973, 0.7602], ["Sr", 0.4576, 0.0729, 0.7234], ["Sr", 0.6662, 0.1435, 0.6603], ["Sr", 0.4916, 0.7165, 0.8703], ["O", 0.9985, 0.0509, 0.5665], ["O", 0.4976, 0.9907, 0.9652], ["O", 0.72, 0.9447, 0.8611], ["O", 0.1242, 0.9832, 0.9181], ["O", 0.9682, 0.4033, 0.7463], ["O", 0.3286, 0.9597, 0.7672], ["O", 0.8261, 0.8297, 0.9222], ["O", 0.4748, 0.3748, 0.6283], ["O", 0.1826, 0.4814, 0.9227], ["Sr", 0.8449, 0.1971, 0.5787], ["Sr", 0.266, 0.8138, 0.8167], ["Sr", 0.6542, 0.8656, 0.7111], ["O", 0.3449, 0.6592, 0.9678], ["O", 0.7766, 0.2298, 0.7825], ["Sr", 0.1402, 0.419, 0.8777], ["O", 0.8466, 0.6858, 0.9688], ["Sr", 0.8094, 0.7615, 0.7712], ["O", 0.8447, 0.1646, 0.9653], ["Sr", 0.9283, 0.9721, 0.885], ["Sr", 0.6696, 0.5052, 0.5986], ["Ta", 0.0325, 0.8696, 0.7036], ["Sr", 0.1629, 0.6443, 0.5931], ["O", 0.661, 0.3103, 0.5691], ["Sr", 0.4995, 0.8435, 0.7699], ["O", 0.5957, 0.8765, 0.6666], ["O", 0.437, 0.2539, 0.7515], ["O", 0.9344, 0.3004, 0.6775], ["Sr", 0.0525, 0.3561, 0.6382], ["O", 0.2912, 0.6098, 0.6322], ["Sr", 0.1396, 0.7244, 0.7531], ["O", 0.3272, 0.1693, 0.5683], ["O", 0.045, 0.1963, 0.7409], ["Sr", 0.758, 0.1863, 0.8734], ["Ta", 0.3561, 0.5191, 0.9414], ["O", 0.7214, 0.7417, 0.6221], ["Sr", 0.9583, 0.4644, 0.7984], ["O", 0.9405, 0.1936, 0.9001], ["Sr", 0.0989, 0.2262, 0.6936], ["Sr", 0.4902, 0.5817, 0.6526], ["Sr", 0.4551, 0.108, 0.5976], ["O", 0.9784, 0.3138, 0.8347], ["O", 0.9792, 0.6921, 0.7889], ["Sr", 0.9407, 0.8587, 0.5921], ["O", 0.0179, 0.5203, 0.9676], ["O", 0.3099, 0.1739, 0.9678], ["O", 0.3475, 0.6767, 0.5674], ["O", 0.7087, 0.8571, 0.5663], ["Sr", 0.4582, 0.1543, 0.9395], ["O", 0.2619, 0.6281, 0.7822], ["O", 0.6314, 0.2741, 0.9004], ["O", 0.3898, 0.7971, 0.7208], ["O", 0.9916, 0.9844, 0.9679], ["Sr", 0.3614, 0.2016, 0.6616], ["O", 0.4134, 0.0219, 0.6435], ["Sr", 0.2554, 0.4681, 0.8202], ["O", 0.4932, 0.5016, 0.5692], ["Sr", 0.673, 0.9409, 0.9383], ["Sr", 0.1045, 0.1855, 0.9388], ["O", 0.973, 0.4704, 0.5682], ["O", 0.263, 0.6501, 0.8474], ["O", 0.4936, 0.5088, 0.9679], ["Sr", 0.838, 0.9668, 0.6459], ["Sr", 0.5404, 0.4366, 0.7208], ["Sr", 0.1988, 0.706, 0.9389], ["O", 0.1619, 0.8405, 0.5706], ["O", 0.1393, 0.3472, 0.5673], ["Sr", 0.3119, 0.5477, 0.735], ["Sr", 0.5389, 0.7855, 0.5979], ["O", 0.8106, 0.999, 0.7712], ["Sr", 0.4403, 0.307, 0.8802], ["O", 0.8125, 0.1621, 0.6223], ["O", 0.5239, 0.9683, 0.8099], ["Ta", 0.8687, 0.1899, 0.753], ["Sr", 0.7793, 0.061, 0.8173], ["O", 0.6686, 0.3437, 0.9649], ["O", 0.8362, 0.6579, 0.567], ["O", 0.1475, 0.8455, 0.9671], ["Sr", 0.338, 0.7985, 0.6668], ["O", 0.6648, 0.8078, 0.9699], ["O", 0.601, 0.2872, 0.6928], ["Sr", 0.8747, 0.3577, 0.9369], ["O", 0.3524, 0.4361, 0.6949], ["O", 0.9645, 0.6686, 0.9239], ["Sr", 0.8631, 0.421, 0.7045], ["O", 0.3783, 0.4573, 0.8576], ["Ta", 0.9857, 0.8357, 0.9412], ["Sr", 0.6786, 0.5501, 0.9363], ["O", 0.0284, 0.7005, 0.6934], ["O", 0.8981, 0.9121, 0.6893], ["O", 0.5352, 0.9971, 0.5685], ["O", 0.7257, 0.1175, 0.7271], ["O", 0.1208, 0.18, 0.6448], ["O", 0.5846, 0.668, 0.7438], ["Sr", 0.2812, 0.313, 0.5972], ["O", 0.1981, 0.3701, 0.9685], ["O", 0.2162, 0.0326, 0.7007], ["O", 0.4772, 0.6792, 0.9192]]}, "structure_after_r2scan": {"lattice_angstrom": [[9.228, 5.328, 0.0], [-9.228, 5.328, 0.0], [0.0, 0.0, 51.144]], "sites_fractional": [["Si", 0.9865, 0.4896, 0.5364], ["Si", 0.1608, 0.8285, 0.539], ["Si", 0.0062, 0.0113, 0.5372], ["Si", 0.1665, 0.3397, 0.5367], ["Si", 0.3337, 0.6682, 0.5357], ["Si", 0.3355, 0.1674, 0.5369], ["Si", 0.4963, 0.5001, 0.5373], ["Si", 0.6724, 0.8344, 0.536], ["Si", 0.5041, 0.9942, 0.5364], ["Si", 0.6644, 0.3294, 0.5369], ["Si", 0.8268, 0.6581, 0.5364], ["Si", 0.8347, 0.1663, 0.5242], ["C", 0.1603, 0.6622, 0.5251], ["C", 0.3332, 0.9961, 0.5256], ["C", 0.1707, 0.1722, 0.5241], ["C", 0.3325, 0.5014, 0.5236], ["C", 0.5032, 0.8316, 0.5232], ["C", 0.5001, 0.3337, 0.5243], ["C", 0.6648, 0.6649, 0.5238], ["C", 0.8366, 0.0001, 0.5225], ["C", 0.6654, 0.1643, 0.5226], ["C", 0.8281, 0.4954, 0.523], ["C", 0.9974, 0.8345, 0.5258], ["C", 0.0006, 0.3337, 0.522], ["Si", 0.1648, 0.6662, 0.4876], ["Si", 0.3326, 0.9982, 0.4878], ["Si", 0.1683, 0.168, 0.4872], ["Si", 0.3338, 0.4999, 0.487], ["Si", 0.5001, 0.8322, 0.4867], ["Si", 0.5003, 0.3344, 0.4873], ["Si", 0.6653, 0.6655, 0.4871], ["Si", 0.8339, 0.9983, 0.4853], ["Si", 0.6647, 0.1664, 0.4855], ["Si", 0.8321, 0.4997, 0.4867], ["Si", 0.0002, 0.8338, 0.4879], ["Si", 0.002, 0.3351, 0.4852], ["C", 0.1667, 0.5, 0.4744], ["C", 0.3333, 0.8333, 0.4744], ["C", 0.1667, 1.0, 0.4744], ["C", 0.3333, 0.3333, 0.4744], ["C", 0.5, 0.6667, 0.4744], ["C", 0.5, 0.1667, 0.4744], ["C", 0.6667, 0.5, 0.4744], ["C", 0.8333, 0.8333, 0.4744], ["C", 0.6667, 1.0, 0.4744], ["C", 0.8333, 0.3333, 0.4744], ["C", 0.0, 0.6667, 0.4744], ["C", 0.0, 0.1667, 0.4744], ["Si", 0.1667, 0.5, 0.4374], ["Si", 0.3333, 0.8333, 0.4374], ["Si", 0.1667, 1.0, 0.4374], ["Si", 0.3333, 0.3333, 0.4374], ["Si", 0.5, 0.6667, 0.4374], ["Si", 0.5, 0.1667, 0.4374], ["Si", 0.6667, 0.5, 0.4374], ["Si", 0.8333, 0.8333, 0.4374], ["Si", 0.6667, 1.0, 0.4374], ["Si", 0.8333, 0.3333, 0.4374], ["Si", 0.0, 0.6667, 0.4374], ["Si", 0.0, 0.1667, 0.4374], ["C", 0.1667, 0.6667, 0.425], ["C", 0.3333, 0.0, 0.425], ["C", 0.1667, 0.1667, 0.425], ["C", 0.3333, 0.5, 0.425], ["C", 0.5, 0.8333, 0.425], ["C", 0.5, 0.3333, 0.425], ["C", 0.6667, 0.6667, 0.425], ["C", 0.8333, 0.0, 0.425], ["C", 0.6667, 0.1667, 0.425], ["C", 0.8333, 0.5, 0.425], ["C", 0.0, 0.8333, 0.425], ["C", 0.0, 0.3333, 0.425], ["Si", 0.1667, 0.6667, 0.3881], ["Si", 0.3333, 0.0, 0.3881], ["Si", 0.1667, 0.1667, 0.3881], ["Si", 0.3333, 0.5, 0.3881], ["Si", 0.5, 0.8333, 0.3881], ["Si", 0.5, 0.3333, 0.3881], ["Si", 0.6667, 0.6667, 0.3881], ["Si", 0.8333, 0.0, 0.3881], ["Si", 0.6667, 0.1667, 0.3881], ["Si", 0.8333, 0.5, 0.3881], ["Si", 0.0, 0.8333, 0.3881], ["Si", 0.0, 0.3333, 0.3881], ["C", 1.0, 0.5, 0.3759], ["C", 0.1667, 0.8333, 0.3759], ["C", 0.0, 0.0, 0.3759], ["C", 0.1667, 0.3333, 0.3759], ["C", 0.3333, 0.6667, 0.3759], ["C", 0.3333, 0.1667, 0.3759], ["C", 0.5, 0.5, 0.3759], ["C", 0.6667, 0.8333, 0.3759], ["C", 0.5, 1.0, 0.3759], ["C", 0.6667, 0.3333, 0.3759], ["C", 0.8333, 0.6667, 0.3759], ["C", 0.8333, 0.1667, 0.3759], ["Si", 1.0, 0.5, 0.3389], ["Si", 0.1667, 0.8333, 0.3389], ["Si", 0.0, 0.0, 0.3389], ["Si", 0.1667, 0.3333, 0.3389], ["Si", 0.3333, 0.6667, 0.3389], ["Si", 0.3333, 0.1667, 0.3389], ["Si", 0.5, 0.5, 0.3389], ["Si", 0.6667, 0.8333, 0.3389], ["Si", 0.5, 1.0, 0.3389], ["Si", 0.6667, 0.3333, 0.3389], ["Si", 0.8333, 0.6667, 0.3389], ["Si", 0.8333, 0.1667, 0.3389], ["C", 0.1667, 0.6667, 0.3266], ["C", 0.3333, 0.0, 0.3266], ["C", 0.1667, 0.1667, 0.3266], ["C", 0.3333, 0.5, 0.3266], ["C", 0.5, 0.8333, 0.3266], ["C", 0.5, 0.3333, 0.3266], ["C", 0.6667, 0.6667, 0.3266], ["C", 0.8333, 0.0, 0.3266], ["C", 0.6667, 0.1667, 0.3266], ["C", 0.8333, 0.5, 0.3266], ["C", 0.0, 0.8333, 0.3266], ["C", 0.0, 0.3333, 0.3266], ["H", 0.1667, 0.6667, 0.3056], ["H", 0.3333, 0.0, 0.3056], ["H", 0.1667, 0.1667, 0.3056], ["H", 0.3333, 0.5, 0.3056], ["H", 0.5, 0.8333, 0.3056], ["H", 0.5, 0.3333, 0.3056], ["H", 0.6667, 0.6667, 0.3056], ["H", 0.8333, 0.0, 0.3056], ["H", 0.6667, 0.1667, 0.3056], ["H", 0.8333, 0.5, 0.3056], ["H", 0.0, 0.8333, 0.3056], ["H", 0.0, 0.3333, 0.3056], ["Si", 0.0039, 0.5043, 0.9989], ["Si", 0.165, 0.8371, 0.9991], ["Si", 0.997, 0.9969, 0.0003], ["Si", 0.1722, 0.3406, 0.0006], ["Si", 0.3365, 0.6669, 0.0002], ["Si", 0.3278, 0.1689, 0.9991], ["Si", 0.5001, 0.5021, 0.0004], ["Si", 0.6672, 0.8295, 0.0005], ["Si", 0.501, 0.9979, 0.9978], ["Si", 0.6675, 0.3354, 0.9977], ["Si", 0.8357, 0.6694, 0.0006], ["Si", 0.8364, 0.166, 0.9979], ["C", 0.1691, 0.6705, 0.0117], ["C", 0.3336, 0.0012, 0.0111], ["C", 0.1616, 0.1668, 0.0125], ["C", 0.3357, 0.5023, 0.0137], ["C", 0.5, 0.8334, 0.0124], ["C", 0.4992, 0.3329, 0.0115], ["C", 0.6671, 0.6632, 0.0134], ["C", 0.832, 0.9993, 0.0123], ["C", 0.6672, 0.1666, 0.0105], ["C", 0.8331, 0.4993, 0.0117], ["C", 0.0003, 0.8337, 0.0132], ["C", 0.0001, 0.334, 0.0116], ["Si", 0.1676, 0.6681, 0.0487], ["Si", 0.334, 0.0005, 0.0483], ["Si", 0.1659, 0.167, 0.0491], ["Si", 0.3343, 0.5009, 0.0497], ["Si", 0.5003, 0.834, 0.0489], ["Si", 0.5006, 0.3336, 0.0486], ["Si", 0.667, 0.6662, 0.0495], ["Si", 0.8336, 0.0007, 0.0489], ["Si", 0.6672, 0.1671, 0.048], ["Si", 0.8333, 0.4998, 0.0486], ["Si", 0.0006, 0.8338, 0.0494], ["Si", 0.0, 0.3335, 0.0486], ["C", 0.1667, 0.5, 0.0614], ["C", 0.3333, 0.8333, 0.0614], ["C", 0.1667, 1.0, 0.0614], ["C", 0.3333, 0.3333, 0.0614], ["C", 0.5, 0.6667, 0.0614], ["C", 0.5, 0.1667, 0.0614], ["C", 0.6667, 0.5, 0.0614], ["C", 0.8333, 0.8333, 0.0614], ["C", 0.6667, 1.0, 0.0614], ["C", 0.8333, 0.3333, 0.0614], ["C", 0.0, 0.6667, 0.0614], ["C", 0.0, 0.1667, 0.0614], ["Si", 0.1667, 0.5, 0.0985], ["Si", 0.3333, 0.8333, 0.0985], ["Si", 0.1667, 1.0, 0.0985], ["Si", 0.3333, 0.3333, 0.0985], ["Si", 0.5, 0.6667, 0.0985], ["Si", 0.5, 0.1667, 0.0985], ["Si", 0.6667, 0.5, 0.0985], ["Si", 0.8333, 0.8333, 0.0985], ["Si", 0.6667, 1.0, 0.0985], ["Si", 0.8333, 0.3333, 0.0985], ["Si", 0.0, 0.6667, 0.0985], ["Si", 0.0, 0.1667, 0.0985], ["C", 0.1667, 0.6667, 0.1108], ["C", 0.3333, 0.0, 0.1108], ["C", 0.1667, 0.1667, 0.1108], ["C", 0.3333, 0.5, 0.1108], ["C", 0.5, 0.8333, 0.1108], ["C", 0.5, 0.3333, 0.1108], ["C", 0.6667, 0.6667, 0.1108], ["C", 0.8333, 0.0, 0.1108], ["C", 0.6667, 0.1667, 0.1108], ["C", 0.8333, 0.5, 0.1108], ["C", 0.0, 0.8333, 0.1108], ["C", 0.0, 0.3333, 0.1108], ["Si", 0.1667, 0.6667, 0.1477], ["Si", 0.3333, 0.0, 0.1477], ["Si", 0.1667, 0.1667, 0.1477], ["Si", 0.3333, 0.5, 0.1477], ["Si", 0.5, 0.8333, 0.1477], ["Si", 0.5, 0.3333, 0.1477], ["Si", 0.6667, 0.6667, 0.1477], ["Si", 0.8333, 0.0, 0.1477], ["Si", 0.6667, 0.1667, 0.1477], ["Si", 0.8333, 0.5, 0.1477], ["Si", 0.0, 0.8333, 0.1477], ["Si", 0.0, 0.3333, 0.1477], ["C", 1.0, 0.5, 0.1599], ["C", 0.1667, 0.8333, 0.1599], ["C", 0.0, 0.0, 0.1599], ["C", 0.1667, 0.3333, 0.1599], ["C", 0.3333, 0.6667, 0.1599], ["C", 0.3333, 0.1667, 0.1599], ["C", 0.5, 0.5, 0.1599], ["C", 0.6667, 0.8333, 0.1599], ["C", 0.5, 1.0, 0.1599], ["C", 0.6667, 0.3333, 0.1599], ["C", 0.8333, 0.6667, 0.1599], ["C", 0.8333, 0.1667, 0.1599], ["Si", 1.0, 0.5, 0.1969], ["Si", 0.1667, 0.8333, 0.1969], ["Si", 0.0, 0.0, 0.1969], ["Si", 0.1667, 0.3333, 0.1969], ["Si", 0.3333, 0.6667, 0.1969], ["Si", 0.3333, 0.1667, 0.1969], ["Si", 0.5, 0.5, 0.1969], ["Si", 0.6667, 0.8333, 0.1969], ["Si", 0.5, 1.0, 0.1969], ["Si", 0.6667, 0.3333, 0.1969], ["Si", 0.8333, 0.6667, 0.1969], ["Si", 0.8333, 0.1667, 0.1969], ["C", 0.1667, 0.6667, 0.2093], ["C", 0.3333, 0.0, 0.2093], ["C", 0.1667, 0.1667, 0.2093], ["C", 0.3333, 0.5, 0.2093], ["C", 0.5, 0.8333, 0.2093], ["C", 0.5, 0.3333, 0.2093], ["C", 0.6667, 0.6667, 0.2093], ["C", 0.8333, 0.0, 0.2093], ["C", 0.6667, 0.1667, 0.2093], ["C", 0.8333, 0.5, 0.2093], ["C", 0.0, 0.8333, 0.2093], ["C", 0.0, 0.3333, 0.2093], ["H", 0.1667, 0.6667, 0.2302], ["H", 0.3333, 0.0, 0.2302], ["H", 0.1667, 0.1667, 0.2302], ["H", 0.3333, 0.5, 0.2302], ["H", 0.5, 0.8333, 0.2302], ["H", 0.5, 0.3333, 0.2302], ["H", 0.6667, 0.6667, 0.2302], ["H", 0.8333, 0.0, 0.2302], ["H", 0.6667, 0.1667, 0.2302], ["H", 0.8333, 0.5, 0.2302], ["H", 0.0, 0.8333, 0.2302], ["H", 0.0, 0.3333, 0.2302], ["Sr", 0.5006, 0.0937, 0.7879], ["O", 0.9769, 0.8029, 0.7418], ["O", 0.384, 0.3751, 0.9225], ["Sr", 0.149, 0.0273, 0.7663], ["Sr", 0.3961, 0.9877, 0.7242], ["Sr", 0.615, 0.0801, 0.6586], ["Sr", 0.4662, 0.6849, 0.8717], ["O", 0.0101, 0.0409, 0.5686], ["O", 0.499, 0.9879, 0.9659], ["O", 0.6961, 0.9118, 0.865], ["O", 0.1181, 0.981, 0.9181], ["O", 0.9427, 0.3387, 0.7492], ["O", 0.2873, 0.8828, 0.77], ["O", 0.82, 0.8197, 0.9236], ["O", 0.4244, 0.3243, 0.6294], ["O", 0.1705, 0.4633, 0.9238], ["Sr", 0.7854, 0.1601, 0.58], ["Sr", 0.2302, 0.7572, 0.8167], ["Sr", 0.6013, 0.7887, 0.7128], ["O", 0.3396, 0.6538, 0.9683], ["O", 0.7625, 0.1679, 0.7862], ["Sr", 0.1189, 0.3918, 0.8793], ["O", 0.8449, 0.6811, 0.969], ["Sr", 0.7873, 0.7057, 0.7747], ["O", 0.8444, 0.1608, 0.966], ["Sr", 0.9165, 0.955, 0.886], ["Sr", 0.6307, 0.4518, 0.5973], ["Ta", 0.9773, 0.7832, 0.7059], ["Sr", 0.1436, 0.5888, 0.5923], ["O", 0.6582, 0.2993, 0.5679], ["Sr", 0.444, 0.7445, 0.7703], ["O", 0.5499, 0.8238, 0.6694], ["O", 0.3959, 0.1768, 0.7533], ["O", 0.8908, 0.2152, 0.6819], ["Sr", 0.0159, 0.2921, 0.6426], ["O", 0.2408, 0.545, 0.636], ["Sr", 0.0969, 0.6526, 0.7537], ["O", 0.3372, 0.1671, 0.5686], ["O", 0.0431, 0.1586, 0.7437], ["Sr", 0.7421, 0.1589, 0.8745], ["Ta", 0.3492, 0.511, 0.9424], ["O", 0.6908, 0.6887, 0.6249], ["Sr", 0.9382, 0.4068, 0.8014], ["O", 0.9201, 0.1707, 0.9026], ["Sr", 0.0513, 0.1341, 0.6953], ["Sr", 0.4473, 0.5228, 0.6529], ["Sr", 0.3664, 0.0028, 0.5942], ["O", 0.9498, 0.2634, 0.8388], ["O", 0.9515, 0.6319, 0.7919], ["Sr", 0.9134, 0.8311, 0.5923], ["O", 0.0132, 0.5135, 0.9677], ["O", 0.306, 0.1703, 0.9684], ["O", 0.3416, 0.6842, 0.5672], ["O", 0.7065, 0.857, 0.5672], ["Sr", 0.4554, 0.1474, 0.9412], ["O", 0.212, 0.5466, 0.7843], ["O", 0.6161, 0.2496, 0.901], ["O", 0.3342, 0.7127, 0.7246], ["O", 0.9894, 0.9782, 0.9684], ["Sr", 0.3153, 0.1366, 0.6606], ["O", 0.3669, 0.9586, 0.6422], ["Sr", 0.2324, 0.4136, 0.8227], ["O", 0.4881, 0.5032, 0.5691], ["Sr", 0.666, 0.9357, 0.938], ["Sr", 0.0904, 0.1783, 0.9399], ["O", 0.9539, 0.4489, 0.567], ["O", 0.2304, 0.5998, 0.8485], ["O", 0.4918, 0.5073, 0.9683], ["Sr", 0.7953, 0.9097, 0.6485], ["Sr", 0.4946, 0.3662, 0.7234], ["Sr", 0.1943, 0.6954, 0.9384], ["O", 0.1516, 0.8207, 0.5715], ["O", 0.1515, 0.3591, 0.5678], ["Sr", 0.2176, 0.4355, 0.7363], ["Sr", 0.5236, 0.7149, 0.5948], ["O", 0.851, 0.9671, 0.7786], ["Sr", 0.415, 0.273, 0.8838], ["O", 0.7843, 0.1177, 0.6249], ["O", 0.4982, 0.8899, 0.8093], ["Ta", 0.8562, 0.1261, 0.7577], ["Sr", 0.7547, 0.0024, 0.8204], ["O", 0.6662, 0.3399, 0.9655], ["O", 0.8124, 0.6341, 0.5677], ["O", 0.1479, 0.8405, 0.967], ["Sr", 0.2941, 0.7418, 0.6663], ["O", 0.6628, 0.8066, 0.9701], ["O", 0.548, 0.2011, 0.6961], ["Sr", 0.868, 0.3484, 0.9375], ["O", 0.302, 0.3524, 0.6976], ["O", 0.9634, 0.6644, 0.9239], ["Sr", 0.8034, 0.321, 0.7092], ["O", 0.3629, 0.4244, 0.8599], ["Ta", 0.9837, 0.83, 0.9417], ["Sr", 0.6743, 0.5449, 0.9369], ["O", 0.939, 0.5948, 0.7016], ["O", 0.8489, 0.8385, 0.693], ["O", 0.5339, 0.9965, 0.5677], ["O", 0.6992, 0.0322, 0.7349], ["O", 0.0716, 0.1013, 0.6474], ["O", 0.5659, 0.6093, 0.748], ["Sr", 0.2244, 0.2448, 0.5962], ["O", 0.1967, 0.3653, 0.9692], ["O", 0.1668, 0.921, 0.6972], ["O", 0.4586, 0.676, 0.9202]]}, "definitions": "The barrier for holes is the channel's valence edge less the insulator's, and that for electrons is the insulator's conduction edge less the channel's. By our own rule, the glass's valence edge passes over one filled level for every 20 anions, which in oxides usually puts it 0.2 to 0.7 eV under the highest, and with nitrogen can put it further. Its conduction edge passes over up to as many empty levels that are spread over fewer than ten atoms.", "run_times": ["r²SCAN and HSE06 on the channel's crystal (8 atoms): 8 s on 16 vCPUs (Intel Xeon).", "melt, quench and vibrations of the glass with PET-MAD, 6 runs (96 atoms): 1,428 to 1,767 s each on 4 vCPUs (AMD EPYC).", "r²SCAN relaxation of the glass in the DFT code, 6 runs (96 atoms): 435 to 819 s each on 16 vCPUs (Intel Xeon).", "levels of the glass in the DFT code, once with HSE06 and twice with dielectric-dependent PBE0, 6 runs (96 atoms): 365 to 717 s each on 16 vCPUs (Intel Xeon).", "melt and quench of the insulator on the channel with PET-MAD, 10 runs (272 atoms): 841 to 1,869 s each on 16 vCPUs (AMD EPYC, Intel Xeon).", "r²SCAN relaxation of the stack in the DFT code, 10 runs (368 atoms): 264 to 881 s each on 16 vCPUs (Intel Xeon)."]}